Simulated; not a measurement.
{"fragment": "Ni(CH3C(O)CHC(CH2)O)(acac)", "formula": "NiC10H13O4", "abbreviations": {"acac": "acetylacetonate, C5H7O2"}, "face": "NiSi(111)", "about": "Part of a network of reactions for the thermal atomic layer deposition of NiSi on itself. The slab was cut from the crystal at rev-vdW-DF2's lattice (a = 5.156, b = 3.364, c = 5.600 Å), and is 8.2 Å thick, with its lowest 57% of atoms held and Ni and Si outermost. In rev-vdW-DF2 it had the lowest surface energy, by only 1 to 3%, of 39 endings of 9 low-index faces that aren't polar, each in its smallest cell, at chemical potentials midway between those of the film's equilibria with its two neighbouring solids. In rev-vdW-DF2's tests of this slab with Cl, CO and an adatom, a finer k-mesh than the energies' moved an energy of adsorption by up to 0.01 eV (0.8%), a wider cell (where the site was the same) by 0.009 eV (0.7%), and more held layers by 0.03 eV (2.3%), where the percentages are of those energies' mean size.", "method": "Plane-wave PAW DFT. rev-vdW-DF2 made the structures and vibrations, from starts that learned potentials proposed, and r²SCAN+rVV10, optB88-vdW and RPBE are single points on those structures. optB88-vdW is close kin to rev-vdW-DF2, so their agreement shows little, and RPBE has no dispersion, so it binds large fragments too weakly. A star marks what is adsorbed. Each fragment is alone in its cell on a clean face, where a film that grows is crowded and rough. Energies are electronic, with no zero-point energy unless they say so. The slab is Ni56Si64, with its lowest 68 atoms held, in a cell of 1.54 nm² by 25 Å, with a dipole correction. Its k-mesh is 2×2 shifted for structures and 3×3 shifted for energies, which are extrapolated from a Gaussian smearing of 0.2 eV. Each energy had a search for lower electronic states. rev-vdW-DF2's also tested for a magnet, and the other methods have spin only where it found one. Free molecules and solids were relaxed in rev-vdW-DF2 too, in cells and meshes of their own, and each method has one cutoff for them and the slab. Atoms count as bonded within 1.22 times the sum of their covalent radii plus 0.1 Å, and hollows of different stacking aren't told apart. Wavenumbers are with the slab held still, so by the reduced mass the stretch of a bond to one of its atoms is too low, by up to about half where that atom is much the lighter.", "search": "The learned potential PET-MAD relaxed 112 starts, which were made by docking it at random sites. It then tried 96 changes to the lowest. Another learned potential relaxed 144 more starts. DFT relaxed 3 of the proposed structures.", "known_errors": ["Against 9 binding energies of H, O and small molecules on Ru, Rh and Ir, derived from measurements, the mean absolute error was 0.33 eV (29% of the mean size) in rev-vdW-DF2, 0.49 (43%) in r²SCAN+rVV10, 0.33 (29%) in optB88-vdW and 0.29 (25%) in RPBE. In rev-vdW-DF2, all of them were too strong. RPBE's error is mostly that of NH₃ and two alkanes, which it binds too weakly or not at all. In rev-vdW-DF2, 7 differences between them of over 0.2 eV (0.61 on average) were 25% off, and 100% had the right sign. So rev-vdW-DF2 missed our pass mark (0.2 eV and 25%, with differences under 50% off and 85% right in sign). Trends between faces are barely tested. No measured case had a halogen, a precursor or a large ligand, or was on Mo or a compound.", "In all 26 whole reactions that were checked against tabulated enthalpies (of metal halides, carbonyls and RuO₄), all four methods put the way from the gaseous precursor to the film too far uphill, by a mean 1.6 to 1.9 eV a molecule (47% to 57% of the mean size). Their spread doesn't show this error, and how it's shared among the steps is unknown.", "A random 75 early fragments were searched again, about three times as hard and from another seed. In rev-vdW-DF2 that found a state over 0.1 eV lower (3% of a mean formation energy) in 6 of them, by at most 0.8 eV. The larger ones among them had had about 50 to 65 starts on PET-MAD, where later ones have 112."], "first_starts_that_became_something_else_on_PET-MAD": {"Ni(CH3C(O)CHC(CH2)O)* + acac*": 3, "Ni(acac)* + CH3C(O)CHC(CH2)O*": 2, "Ni(CH3C(O)CHC(O)CH2OC(CH3)CHC(CH3)O)*": 1, "Ni(CH3C(O)CHC(CH2)OC(CH3)(O)CHC(CH3)O)*": 1, "others": 2}, "formation_energy_eV": {"reaction": "Ni(solid) + 10 CH4(g) + 4 H2O(g) → Ni(CH3C(O)CHC(CH2)O)(acac)* + 17.5 H2(g)", "rev-vdW-DF2": 7.43, "r²SCAN+rVV10": 8.26, "optB88-vdW": 7.0, "RPBE": 11.72, "range": "4.72 eV, 55% of their mean size (1.26 eV without RPBE)", "signs": "agree"}, "in_rev-vdW-DF2": {"bonded": "Ni to 1 Ni and 3 Si; C to 1 Si (×2); C to 1 Ni; O to 1 Si (×2)", "bonds_to_the_slab_Å": {"Ni1–Si(s)": [2.26, 2.28, 2.32], "Ni1–Ni(s)": [2.7], "C2–Si(s)": [1.95], "C7–Ni(s)": [2.13], "C9–Si(s)": [2.01], "O14–Si(s)": [1.69], "O28–Si(s)": [1.71]}, "own_bonds_Å": {"C2–C5": 1.52, "Ni1–O6": 1.94, "C5–O6": 1.27, "C5–C7": 1.44, "C7–C9": 1.53, "C9–C10": 1.52, "C9–O14": 1.44, "C15–C19": 1.5, "Ni1–O20": 1.96, "C19–O20": 1.26, "C19–C21": 1.44, "C21–C23": 1.37, "C23–C24": 1.49, "C23–O28": 1.34}, "bader_charge_e": -3.08, "bader_charges_e": {"Ni1": 0.09, "C2": -0.61, "C5": 0.78, "O6": -1.14, "C7": -0.17, "C9": -0.03, "C10": 0.03, "O14": -1.31, "C15": -0.01, "C19": 0.85, "O20": -1.11, "C21": -0.03, "C23": 0.6, "C24": 0.02, "O28": -1.36}, "work_function_eV": {"clean": 4.92, "with_it": 4.1}, "d_band_centre_of_the_bonded_atoms_when_clean_eV": -1.95, "largest_move_of_a_slab_atom_Å": 0.34, "poses_and_their_eV_above_it_on_the_structures_mesh": [["Ni to 1 Ni and 3 Si; C to 1 Si (×2); C to 1 Ni; O to 1 Si (×2)", 0.0], ["Ni to 3 Si; C to 1 Si (×3); C to 1 Ni (×2); O to 1 Si (×2)", 0.19], ["Ni to 1 Ni and 3 Si; C to 1 Si; O to 1 Si (×2)", 0.4]], "structure_Å": "Ni1 0.00 0.00 1.00; C2 -3.00 1.88 1.97; H3 -2.33 2.49 2.59; H4 -4.06 2.07 2.22; C5 -2.63 0.41 2.07; O6 -1.41 0.13 2.31; C7 -3.60 -0.58 1.70; H8 -4.62 -0.33 2.03; C9 -3.46 -2.11 1.61; C10 -3.99 -2.84 2.83; H11 -4.03 -3.92 2.64; H12 -3.31 -2.66 3.68; H13 -4.99 -2.50 3.12; O14 -2.13 -2.62 1.39; C15 0.55 -2.21 3.57; H16 0.49 -3.04 2.84; H17 0.78 -2.64 4.55; H18 -0.42 -1.70 3.57; C19 1.63 -1.28 3.11; O20 1.38 -0.31 2.34; C21 2.99 -1.53 3.50; H22 3.17 -2.17 4.36; C23 4.08 -1.12 2.78; C24 5.48 -1.47 3.18; H25 5.95 -2.02 2.35; H26 5.51 -2.07 4.09; H27 6.06 -0.54 3.32; O28 3.99 -0.40 1.66; Si(s) -1.59 0.08 -0.70; Ni(s) -0.55 2.17 -0.50; Si(s) 1.48 1.11 -0.35; Si(s) 0.92 -1.61 -0.29; Si(s) -2.78 2.21 0.07; Ni(s) -3.99 0.11 -0.27; Si(s) -4.56 -2.30 -0.07; Si(s) -1.72 -3.58 0.06; Si(s) 4.19 -0.85 0.02"}, "run_times": ["a search for a fragment's poses with the learned potential PET-MAD (148 atoms): 1,741 s on 16 vCPUs (AMD EPYC).", "relaxations with a learned potential, and not DFT (148 atoms): 42 s on one shared H100.", "rev-vdW-DF2 relaxation of a slab, 4 runs (120 to 148 atoms): 55 to 408 s each on 16 vCPUs (AMD EPYC).", "rev-vdW-DF2 single point on a slab, with a search for lower electronic states, 3 runs (120 to 148 atoms): 33 to 584 s each on 16 vCPUs (AMD EPYC).", "r²SCAN+rVV10 single point on a slab, with a search for lower electronic states, 2 runs (120 to 148 atoms): 278 to 370 s each on 16 vCPUs (AMD EPYC).", "optB88-vdW single point on a slab, with a search for lower electronic states, 2 runs (120 to 148 atoms): 105 to 115 s each on 16 vCPUs (AMD EPYC).", "RPBE single point on a slab, with a search for lower electronic states, 2 runs (120 to 148 atoms): 73 to 90 s each on 16 vCPUs (AMD EPYC).", "rev-vdW-DF2 force constants of an adsorbate by finite differences in the DFT code, 5 runs (148 atoms): 770 to 1,376 s each on 16 vCPUs (AMD EPYC, Intel Xeon)."]}